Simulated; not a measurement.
{"material": "ScAu on AlN(000-1)", "family": "contacts to nitride semiconductors", "design": {"semiconductor": "AlN", "face": "(000-1)", "contact": "ScAu"}, "name": "ScAu on AlN(000-1)", "semiconductor": "AlN", "semiconductor_face": "(000-1)", "contact": "ScAu", "contact_structure": "relaxed from COD 1510291", "contact_space_group": "Pm-3m", "spin": "none, so any magnetic order is left out", "terminating_element": null, "segregated_element": null, "method": "Periodic cells of alternating semiconductor and contact, each with two interfaces and its own orientation of the contact, which takes the strain. The learned potential PET-MAD chose each cell's endings and arrangement. Our DFT code then relaxed all but the semiconductor's middle in r²SCAN (PAW, 480 eV). A barrier joins r²SCAN's Fermi level to the bulk's HSE06 band edges through the electrostatic potential in that middle, with spin–orbit coupling in the valence edge. It is the named face's, and the interface energy is the mean of that face's and the opposite one's. The interface energy is against the bulk semiconductor and the strained contact, whose strain energy is the learned potential's, at the chemical potentials given, which are in the middle of any range that is left free, and against the pure element for any added atoms. That with no reservoir has each cell at the potentials that favour it least, of those that the two crystals allow. A relaxation has settled once its forces are under 0.12 eV/Å and the next step promises under 0.03 eV, or once they are under 0.35 eV/Å and two steps have gained under 0.03 eV.", "check_against_measurements": {"summary": "This method failed its comparison with measurements on such contacts. Against published electron barriers of 13 contacts on GaN and AlN, it was 1.16 eV off (root mean square), though studies of n-type and p-type layers differ by more than that among themselves. Within one study, the difference between two contacts was 1.00 eV off, which is worse than the 0.42 eV of predicting none. AlGaN₂, BN, most compounds and interface energies are unchecked. That comparison came before the search was made to favour stoichiometric faces, and a rerun of most of its cases was still worse than predicting none. The calculated gaps of GaN and AlN are 3.15 and 5.61 eV, against a measured 3.43 (Liu et al., MRS Proceedings) and 6.02 (Physical Review B 82, 075208, 2010). So these values are this method's, and aren't known to be a real contact's.", "properties": {}}, "notes": ["on this polar face the barrier is rough, as the potential's slope in the semiconductor's middle is followed in a straight line to the face", "every interface is clean and at 0 K; the search lets the outer 3 to 4 Å of each crystal mix, which for a reactive metal can take up most or all of the contact, as that may be only 11 Å thick", "the search is short and can miss the lowest arrangement, and the barriers have no image lowering or band bending", "the k-mesh is shifted to leave out the zone's centre, so states at a band's very edge aren't sampled; a negative barrier means that the Fermi level lies in the band, and its size is rough", "VASP supplied the band edges' small steps from the k-mesh to the true extrema, and the spin–orbit shift", "in choosing the cells, any more or less N than a stoichiometric face has was priced at whichever end of the semiconductor's range of chemical potentials favours it least", "the search could add or remove outer atoms, so the element that meets the contact needn't be the one that usually ends this face"], "electron_barrier_eV": 1.82, "hole_barrier_eV": 3.79, "hse06_band_gap_eV": 5.61, "interface_energy_J_per_m2": 1.37, "interface_energy_with_no_reservoir_J_per_m2": 1.75, "values_are": "means over the cells", "cells_without_a_result": 0, "barrier_standard_error_eV": 0.19, "barrier_standard_error_is": "from the 0.27 eV by which such a contact's cells usually scatter", "chemical_potentials_against_the_elements_eV": {"Al": -1.63, "N": -1.63, "Sc": -0.88, "Au": -0.88}, "cells": [{"contact_face": "(111)", "contact_strains_percent": [-0.9, -0.9], "area_angstrom2": 58.5, "formula": "Al61Au20N63Sc21", "electron_barrier_eV": 1.84, "hole_barrier_eV": 3.77, "interface_energy_J_per_m2": 1.04, "rough_electron_barrier_at_the_opposite_face_eV": 3.18, "k_mesh": [4, 4, 1], "largest_force_eV_per_angstrom": 0.073, "relaxation_settled": true, "thickest_mixed_layer_angstrom": 0.0, "contact_atoms": 41, "contact_atoms_over_3.6_angstrom_from_the_semiconductors": 25, "structure_from_the_learned_potential": {"lattice_angstrom": [[6.212, 5.38, 0.0], [-7.765, 2.69, 0.0], [-3.005, 0.792, 36.096]], "species": ["Au", "Au", "Au", "Sc", "Sc", "Sc", "Au", "Au", "Au", "Au", "Au", "Sc", "Sc", "Al", "Al", "Al", "Al", "Al", "N", "N", "N", "N", "N", "N", "N", "Al", "Al", "Al", "Al", "Al", "Al", "Al", "N", "N", "N", "N", "N", "N", "N", "Al", "Al", "Al", "Al", "Al", "Al", "Al", "N", "N", "N", "N", "N", "N", "N", "Al", "Al", "Al", "Al", "Al", "Al", "Al", "N", "N", "N", "N", "N", "N", "N", "Al", "Al", "Al", "Al", "Al", "Al", "Al", "N", "N", "N", "N", "N", "N", "N", "Al", "Al", "Al", "Al", "Al", "Al", "Al", "N", "N", "N", "N", "N", "N", "N", "Al", "Al", "Al", "Al", "Al", "Al", "Al", "N", "N", "N", "N", "N", "N", "N", "Al", "Al", "Al", "Al", "Al", "Al", "Al", "N", "N", "N", "N", "N", "N", "N", "Al", "Al", "Al", "Al", "Al", "Al", "Al", "N", "N", "N", "N", "N", "N", "N", "Sc", "Sc", "Sc", "Sc", "Au", "Au", "Au", "Sc", "Sc", "Sc", "Au", "Au", "Au", "Sc", "Sc", "Sc", "Au", "Au", "Au", "Sc", "Sc", "Sc", "Au", "Au", "Au", "Sc", "Sc", "Sc"], "cartesian_positions_angstrom": [[-2.735, 1.804, -15.31], [-1.164, 6.289, -15.3], [1.927, 2.714, -14.233], [-5.274, 2.544, -13.789], [-0.787, 3.699, -13.604], [4.135, 4.561, -13.585], [0.072, 1.054, -12.817], [-3.437, 4.559, -12.779], [1.506, 5.213, -12.751], [-2.665, 1.795, -12.501], [-1.097, 6.346, -12.454], [1.558, 2.74, -10.728], [-4.62, 2.647, -10.522], [3.104, 5.42, -10.255], [-3.038, 5.384, -10.234], [6.186, 5.369, -10.233], [-1.589, 2.64, -10.233], [-0.025, 5.395, -10.224], [3.185, 3.62, -9.749], [-0.067, 3.599, -9.755], [-6.27, 3.608, -9.734], [-3.048, 3.625, -9.623], [-1.555, 0.874, -9.615], [1.541, 6.184, -9.61], [-1.547, 6.297, -9.593], [-6.208, 3.601, -7.809], [3.103, 3.591, -7.796], [-0.0, 3.576, -7.797], [-3.106, 3.59, -7.728], [1.549, 6.27, -7.719], [-1.551, 0.887, -7.706], [-1.553, 6.28, -7.691], [1.555, 2.696, -7.212], [-4.668, 2.695, -7.186], [-1.546, 2.689, -7.176], [-0.004, 5.358, -7.17], [-3.121, 5.387, -7.169], [3.105, 5.369, -7.166], [-7.746, 2.701, -7.165], [-4.664, 2.693, -5.27], [-3.114, 5.382, -5.261], [-1.548, 2.691, -5.265], [0.001, 5.369, -5.262], [0.01, 0.006, -5.259], [1.554, 2.691, -5.287], [3.106, 5.373, -5.26], [-6.208, 3.594, -4.684], [3.1, 3.583, -4.682], [-3.106, 3.585, -4.69], [-1.553, 6.275, -4.69], [-1.553, 0.895, -4.688], [0.004, 3.58, -4.684], [1.551, 6.277, -4.69], [-6.212, 3.586, -2.781], [3.106, 3.586, -2.781], [-3.106, 3.586, -2.781], [-1.553, 6.276, -2.781], [-1.553, 0.897, -2.781], [0.0, 3.586, -2.781], [1.553, 6.276, -2.781], [-4.659, 2.69, -2.193], [-3.106, 5.38, -2.193], [-1.553, 2.69, -2.193], [0.0, 5.38, -2.193], [0.0, 0.0, -2.193], [1.553, 2.69, -2.193], [3.106, 5.38, -2.193], [-4.659, 2.69, -0.294], [-3.106, 5.38, -0.294], [-1.553, 2.69, -0.294], [0.0, 5.38, -0.294], [0.0, 0.0, -0.294], [1.553, 2.69, -0.294], [3.106, 5.38, -0.294], [-6.212, 3.586, 0.294], [3.106, 3.586, 0.294], [-3.106, 3.586, 0.294], [-1.553, 6.276, 0.294], [-1.553, 0.897, 0.294], [0.0, 3.586, 0.294], [1.553, 6.276, 0.294], [-6.212, 3.586, 2.193], [3.106, 3.586, 2.193], [-3.106, 3.586, 2.193], [-1.553, 6.276, 2.193], [-1.553, 0.897, 2.193], [0.0, 3.586, 2.193], [1.553, 6.276, 2.193], [-4.659, 2.69, 2.781], [-3.106, 5.38, 2.781], [-1.553, 2.69, 2.781], [0.0, 5.38, 2.781], [0.0, 0.0, 2.781], [1.553, 2.69, 2.781], [3.106, 5.38, 2.781], [-4.662, 2.697, 4.667], [-3.105, 5.381, 4.664], [-1.545, 2.689, 4.667], [-0.0, 5.38, 4.664], [0.002, -0.002, 4.664], [1.553, 2.689, 4.668], [3.102, 5.373, 4.668], [-6.221, 3.59, 5.299], [3.105, 3.576, 5.296], [-3.1, 3.588, 5.271], [-1.553, 6.276, 5.291], [-1.554, 0.889, 5.272], [0.008, 3.592, 5.296], [1.548, 6.281, 5.271], [-1.562, 0.878, 7.139], [1.544, 6.296, 7.138], [-3.088, 3.586, 7.137], [-1.553, 6.277, 7.167], [3.095, 3.56, 7.181], [0.027, 3.592, 7.18], [-6.233, 3.605, 7.186], [3.079, 5.372, 7.742], [-4.652, 2.718, 7.75], [-1.534, 2.671, 7.74], [-3.088, 5.364, 7.804], [0.006, 5.404, 7.806], [6.188, 5.368, 7.816], [1.551, 2.688, 7.863], [3.04, 5.336, 9.587], [-4.662, 2.78, 9.598], [-1.476, 2.651, 9.584], [-3.095, 5.317, 9.67], [0.066, 5.426, 9.674], [6.139, 5.395, 9.692], [1.548, 2.687, 9.811], [1.583, 6.402, 10.325], [-1.673, 0.864, 10.318], [-3.004, 3.514, 10.328], [3.159, 3.586, 10.309], [-6.246, 3.531, 10.331], [-0.032, 3.638, 10.32], [-1.55, 6.26, 10.478], [-3.105, 1.782, 11.74], [-1.25, 4.395, 11.954], [4.278, 4.182, 12.067], [-6.284, 2.164, 12.032], [-3.616, 4.291, 13.55], [-0.675, 0.782, 13.582], [1.05, 5.422, 13.554], [1.516, 2.602, 13.781], [-3.184, 1.662, 14.796], [-1.591, 6.229, 14.684], [3.453, 4.268, 14.942], [-0.993, 3.466, 14.716], [-5.771, 2.773, 14.949], [-3.763, 4.455, 16.332], [-0.388, 1.049, 16.327], [0.92, 4.96, 16.31], [-3.069, 1.743, 17.587], [-1.575, 6.111, 17.554], [1.526, 2.59, 17.694], [3.647, 4.447, 18.076], [-1.115, 3.503, 18.418], [-5.702, 2.501, 18.049], [-3.768, 4.429, 19.329], [-0.509, 0.688, 19.299], [1.102, 5.346, 19.323], [-3.051, 1.814, 20.424], [-1.536, 6.008, 20.417], [1.385, 2.65, 20.415]]}, "structure_relaxed_in_r2scan": {"lattice_angstrom": [[6.212, 5.38, 0.0], [-7.765, 2.69, 0.0], [-3.005, 0.824, 36.071]], "species": ["Au", "Au", "Au", "Sc", "Sc", "Sc", "Au", "Au", "Au", "Au", "Au", "Sc", "Sc", "Al", "Al", "Al", "Al", "Al", "N", "N", "N", "N", "N", "N", "N", "Al", "Al", "Al", "Al", "Al", "Al", "Al", "N", "N", "N", "N", "N", "N", "N", "Al", "Al", "Al", "Al", "Al", "Al", "Al", "N", "N", "N", "N", "N", "N", "N", "Al", "Al", "Al", "Al", "Al", "Al", "Al", "N", "N", "N", "N", "N", "N", "N", "Al", "Al", "Al", "Al", "Al", "Al", "Al", "N", "N", "N", "N", "N", "N", "N", "Al", "Al", "Al", "Al", "Al", "Al", "Al", "N", "N", "N", "N", "N", "N", "N", "Al", "Al", "Al", "Al", "Al", "Al", "Al", "N", "N", "N", "N", "N", "N", "N", "Al", "Al", "Al", "Al", "Al", "Al", "Al", "N", "N", "N", "N", "N", "N", "N", "Al", "Al", "Al", "Al", "Al", "Al", "Al", "N", "N", "N", "N", "N", "N", "N", "Sc", "Sc", "Sc", "Sc", "Au", "Au", "Au", "Sc", "Sc", "Sc", "Au", "Au", "Au", "Sc", "Sc", "Sc", "Au", "Au", "Au", "Sc", "Sc", "Sc", "Au", "Au", "Au", "Sc", "Sc", "Sc"], "cartesian_positions_angstrom": [[-2.74, 1.791, -15.311], [-1.178, 6.276, -15.308], [1.943, 2.736, -14.178], [-5.262, 2.569, -13.796], [-0.795, 3.728, -13.583], [4.146, 4.597, -13.589], [0.068, 1.091, -12.788], [-3.434, 4.61, -12.766], [1.512, 5.22, -12.704], [-2.681, 1.823, -12.502], [-1.071, 6.388, -12.478], [1.549, 2.748, -10.718], [-4.623, 2.641, -10.522], [3.112, 5.415, -10.275], [-3.032, 5.379, -10.261], [6.188, 5.363, -10.259], [-1.587, 2.637, -10.264], [-0.031, 5.404, -10.254], [3.186, 3.619, -9.743], [-0.074, 3.61, -9.745], [-6.267, 3.603, -9.724], [-3.047, 3.618, -9.62], [-1.552, 0.87, -9.618], [1.545, 6.182, -9.609], [-1.548, 6.296, -9.586], [-6.21, 3.599, -7.822], [3.106, 3.59, -7.816], [-0.003, 3.581, -7.818], [-3.104, 3.589, -7.748], [1.549, 6.268, -7.738], [-1.549, 0.887, -7.73], [-1.554, 6.28, -7.71], [1.554, 2.698, -7.207], [-4.668, 2.695, -7.177], [-1.544, 2.689, -7.168], [-0.004, 5.36, -7.161], [-3.122, 5.386, -7.161], [3.107, 5.369, -7.162], [-7.747, 2.701, -7.156], [-4.664, 2.692, -5.279], [-3.115, 5.383, -5.27], [-1.549, 2.691, -5.274], [0.0, 5.37, -5.27], [0.009, 0.006, -5.267], [1.553, 2.693, -5.297], [3.106, 5.373, -5.27], [-6.208, 3.594, -4.676], [3.1, 3.584, -4.672], [-3.106, 3.586, -4.679], [-1.553, 6.276, -4.677], [-1.552, 0.896, -4.675], [0.003, 3.581, -4.674], [1.552, 6.276, -4.678], [-6.212, 3.586, -2.781], [3.106, 3.586, -2.781], [-3.106, 3.586, -2.781], [-1.553, 6.276, -2.781], [-1.553, 0.897, -2.781], [0.0, 3.586, -2.781], [1.553, 6.276, -2.781], [-4.659, 2.69, -2.193], [-3.106, 5.38, -2.193], [-1.553, 2.69, -2.193], [0.0, 5.38, -2.193], [0.0, 0.0, -2.193], [1.553, 2.69, -2.193], [3.106, 5.38, -2.193], [-4.659, 2.69, -0.294], [-3.106, 5.38, -0.294], [-1.553, 2.69, -0.294], [0.0, 5.38, -0.294], [0.0, 0.0, -0.294], [1.553, 2.69, -0.294], [3.106, 5.38, -0.294], [-6.212, 3.586, 0.294], [3.106, 3.586, 0.294], [-3.106, 3.586, 0.294], [-1.553, 6.276, 0.294], [-1.553, 0.897, 0.294], [0.0, 3.586, 0.294], [1.553, 6.276, 0.294], [-6.212, 3.586, 2.193], [3.106, 3.586, 2.193], [-3.106, 3.586, 2.193], [-1.553, 6.276, 2.193], [-1.553, 0.897, 2.193], [0.0, 3.586, 2.193], [1.553, 6.276, 2.193], [-4.659, 2.69, 2.781], [-3.106, 5.38, 2.781], [-1.553, 2.69, 2.781], [0.0, 5.38, 2.781], [0.0, 0.0, 2.781], [1.553, 2.69, 2.781], [3.106, 5.38, 2.781], [-4.663, 2.697, 4.679], [-3.106, 5.381, 4.675], [-1.545, 2.689, 4.68], [-0.001, 5.379, 4.675], [0.001, -0.002, 4.674], [1.552, 2.688, 4.679], [3.102, 5.372, 4.679], [-6.222, 3.59, 5.285], [3.106, 3.575, 5.282], [-3.1, 3.589, 5.259], [-1.553, 6.275, 5.277], [-1.554, 0.888, 5.259], [0.01, 3.592, 5.281], [1.548, 6.281, 5.258], [-1.56, 0.876, 7.145], [1.544, 6.294, 7.143], [-3.088, 3.586, 7.146], [-1.553, 6.276, 7.172], [3.098, 3.556, 7.188], [0.029, 3.595, 7.187], [-6.236, 3.604, 7.193], [3.081, 5.37, 7.714], [-4.655, 2.715, 7.721], [-1.533, 2.672, 7.708], [-3.087, 5.364, 7.783], [0.007, 5.405, 7.78], [6.187, 5.367, 7.792], [1.551, 2.688, 7.832], [3.049, 5.335, 9.577], [-4.668, 2.771, 9.587], [-1.482, 2.657, 9.57], [-3.085, 5.32, 9.68], [0.056, 5.435, 9.674], [6.135, 5.379, 9.697], [1.544, 2.685, 9.825], [1.592, 6.391, 10.272], [-1.668, 0.874, 10.266], [-3.015, 3.507, 10.267], [3.157, 3.587, 10.275], [-6.248, 3.527, 10.286], [-0.037, 3.64, 10.274], [-1.545, 6.256, 10.43], [-3.105, 1.785, 11.709], [-1.195, 4.379, 11.987], [4.172, 4.14, 12.122], [-6.284, 2.263, 12.086], [-3.629, 4.285, 13.49], [-0.688, 0.766, 13.541], [1.03, 5.432, 13.51], [1.511, 2.601, 13.931], [-3.2, 1.665, 14.768], [-1.615, 6.238, 14.653], [3.443, 4.28, 14.944], [-1.027, 3.472, 14.697], [-5.776, 2.762, 14.969], [-3.704, 4.459, 16.31], [-0.416, 1.042, 16.309], [0.874, 4.997, 16.285], [-3.033, 1.791, 17.572], [-1.56, 6.126, 17.561], [1.527, 2.612, 17.629], [3.64, 4.466, 18.042], [-1.083, 3.527, 18.416], [-5.692, 2.538, 18.03], [-3.774, 4.455, 19.277], [-0.508, 0.675, 19.25], [1.109, 5.388, 19.251], [-3.025, 1.857, 20.404], [-1.541, 6.029, 20.413], [1.372, 2.683, 20.366]]}}, {"contact_face": "(111)", "contact_strains_percent": [-2.7, -2.7], "area_angstrom2": 75.2, "formula": "Al81Au24N81Sc26", "electron_barrier_eV": 1.81, "hole_barrier_eV": 3.8, "interface_energy_J_per_m2": 1.71, "rough_electron_barrier_at_the_opposite_face_eV": 2.68, "k_mesh": [4, 4, 1], "largest_force_eV_per_angstrom": 0.116, "relaxation_settled": true, "thickest_mixed_layer_angstrom": 0.0, "contact_atoms": 50, "contact_atoms_over_3.6_angstrom_from_the_semiconductors": 34, "structure_from_the_learned_potential": {"lattice_angstrom": [[9.318, 0.0, 0.0], [4.659, 8.069, 0.0], [1.457, 1.883, 36.255]], "species": ["Sc", "Sc", "Sc", "Sc", "Au", "Au", "Au", "Sc", "Sc", "Sc", "Sc", "Au", "Au", "Au", "Au", "Au", "Al", "Al", "Al", "Al", "Al", "Al", "Al", "Al", "Al", "N", "N", "N", "N", "N", "N", "N", "N", "N", "Al", "Al", "Al", "Al", "Al", "Al", "Al", "Al", "Al", "N", "N", "N", "N", "N", "N", "N", "N", "N", "Al", "Al", "Al", "Al", "Al", "Al", "Al", "Al", "Al", "N", "N", "N", "N", "N", "N", "N", "N", "N", "Al", "Al", "Al", "Al", "Al", "Al", "Al", "Al", "Al", "N", "N", "N", "N", "N", "N", "N", "N", "N", "Al", "Al", "Al", "Al", "Al", "Al", "Al", "Al", "Al", "N", "N", "N", "N", "N", "N", "N", "N", "N", "Al", "Al", "Al", "Al", "Al", "Al", "Al", "Al", "Al", "N", "N", "N", "N", "N", "N", "N", "N", "N", "Al", "Al", "Al", "Al", "Al", "Al", "Al", "Al", "Al", "N", "N", "N", "N", "N", "N", "N", "N", "N", "Al", "Al", "Al", "Al", "Al", "Al", "Al", "Al", "Al", "N", "N", "N", "N", "N", "N", "N", "N", "N", "Al", "Al", "Al", "Al", "Al", "Al", "Al", "Al", "Al", "N", "N", "N", "N", "N", "N", "N", "N", "N", "Sc", "Sc", "Sc", "Sc", "Sc", "Sc", "Au", "Au", "Au", "Au", "Au", "Sc", "Sc", "Sc", "Sc", "Au", "Au", "Au", "Sc", "Sc", "Sc", "Sc", "Au", "Au", "Au", "Au", "Sc", "Sc", "Sc", "Sc", "Au", "Au", "Au", "Au"], "cartesian_positions_angstrom": [[6.156, 5.119, -15.584], [10.895, 5.372, -15.313], [4.086, 1.279, -15.358], [8.268, 1.256, -15.354], [1.521, -0.091, -14.707], [3.835, 3.954, -14.25], [8.558, 3.966, -14.462], [1.52, 2.53, -13.436], [8.481, 6.683, -13.24], [6.219, 2.738, -13.155], [3.906, 6.706, -13.296], [10.85, 8.057, -13.296], [6.182, 5.404, -12.806], [3.774, 1.392, -12.476], [10.856, 5.16, -12.501], [8.615, 1.385, -12.47], [6.216, 5.384, -10.304], [10.871, 2.694, -10.244], [6.212, 0.001, -10.28], [3.126, 0.061, -10.25], [9.299, 0.058, -10.244], [4.616, 2.641, -10.223], [12.365, 5.367, -10.249], [9.382, 5.365, -10.254], [7.812, 2.638, -10.222], [4.634, 6.29, -9.756], [6.213, 3.556, -9.759], [7.795, 6.292, -9.759], [3.107, 3.59, -9.647], [1.553, 0.896, -9.648], [9.318, 3.588, -9.642], [7.732, 0.87, -9.6], [10.874, 6.313, -9.615], [4.693, 0.874, -9.602], [4.65, 6.282, -7.779], [6.212, 3.577, -7.775], [7.775, 6.282, -7.781], [1.553, 0.895, -7.727], [3.106, 3.589, -7.723], [9.318, 3.589, -7.723], [7.752, 0.886, -7.697], [10.871, 6.291, -7.707], [4.672, 0.886, -7.698], [6.213, 5.38, -7.239], [4.666, 2.694, -7.182], [7.758, 2.693, -7.181], [4.661, 8.06, -7.178], [3.113, 5.384, -7.18], [9.312, 5.385, -7.181], [7.764, 8.06, -7.179], [1.554, 2.689, -7.172], [10.871, 8.066, -7.127], [0.004, -0.005, -5.26], [10.871, 2.69, -5.256], [12.429, 5.38, -5.261], [7.763, 8.063, -5.261], [4.663, 2.694, -5.261], [6.213, 5.38, -5.287], [10.871, 8.068, -5.234], [7.763, 2.693, -5.261], [9.314, 5.381, -5.261], [7.77, 0.898, -4.688], [9.316, 3.587, -4.692], [10.871, 6.27, -4.687], [1.554, 0.895, -4.691], [3.107, 3.586, -4.692], [4.664, 6.272, -4.694], [4.654, 0.899, -4.688], [6.212, 3.592, -4.695], [7.76, 6.272, -4.694], [7.765, 0.897, -2.781], [9.318, 3.586, -2.781], [10.871, 6.276, -2.781], [1.553, 0.897, -2.781], [3.106, 3.586, -2.781], [4.659, 6.276, -2.781], [4.659, 0.897, -2.781], [6.212, 3.586, -2.781], [7.765, 6.276, -2.781], [0.0, 0.0, -2.193], [10.871, 2.69, -2.193], [12.424, 5.38, -2.193], [7.765, 8.069, -2.193], [4.659, 2.69, -2.193], [6.212, 5.38, -2.193], [10.871, 8.069, -2.193], [7.765, 2.69, -2.193], [9.318, 5.38, -2.193], [0.0, 0.0, -0.294], [10.871, 2.69, -0.294], [12.424, 5.38, -0.294], [7.765, 8.069, -0.294], [4.659, 2.69, -0.294], [6.212, 5.38, -0.294], [10.871, 8.069, -0.294], [7.765, 2.69, -0.294], [9.318, 5.38, -0.294], [7.765, 0.897, 0.294], [9.318, 3.586, 0.294], [10.871, 6.276, 0.294], [1.553, 0.897, 0.294], [3.106, 3.586, 0.294], [4.659, 6.276, 0.294], [4.659, 0.897, 0.294], [6.212, 3.586, 0.294], [7.765, 6.276, 0.294], [7.765, 0.897, 2.193], [9.318, 3.586, 2.193], [10.871, 6.276, 2.193], [1.553, 0.897, 2.193], [3.106, 3.586, 2.193], [4.659, 6.276, 2.193], [4.659, 0.897, 2.193], [6.212, 3.586, 2.193], [7.765, 6.276, 2.193], [0.0, 0.0, 2.781], [10.871, 2.69, 2.781], [12.424, 5.38, 2.781], [7.765, 8.069, 2.781], [4.659, 2.69, 2.781], [6.212, 5.38, 2.781], [10.871, 8.069, 2.781], [7.765, 2.69, 2.781], [9.318, 5.38, 2.781], [0.001, 0.001, 4.668], [10.87, 2.688, 4.666], [12.422, 5.386, 4.665], [7.763, 8.069, 4.666], [4.656, 2.688, 4.663], [6.212, 5.386, 4.665], [10.876, 8.066, 4.665], [7.771, 2.684, 4.665], [9.319, 5.38, 4.669], [7.767, 0.889, 5.302], [9.321, 3.584, 5.285], [10.87, 6.277, 5.298], [1.549, 0.894, 5.301], [3.1, 3.594, 5.277], [4.654, 6.282, 5.297], [4.663, 0.887, 5.276], [6.215, 3.586, 5.251], [7.766, 6.28, 5.284], [6.21, 3.582, 7.108], [4.67, 0.885, 7.146], [3.1, 3.601, 7.147], [9.325, 3.583, 7.16], [7.768, 6.284, 7.159], [4.649, 6.285, 7.176], [10.864, 6.277, 7.178], [7.765, 0.885, 7.184], [1.552, 0.898, 7.184], [4.656, 2.687, 7.702], [6.209, 5.367, 7.74], [7.755, 2.692, 7.755], [9.31, 5.371, 7.785], [3.114, 0.015, 7.796], [1.568, 2.69, 7.802], [12.419, 5.392, 7.824], [10.876, 8.063, 7.839], [4.66, 8.07, 7.866], [4.642, 2.67, 9.539], [6.249, 5.32, 9.581], [7.736, 2.741, 9.604], [3.174, 0.038, 9.664], [9.271, 5.344, 9.659], [1.615, 2.729, 9.673], [12.359, 5.409, 9.703], [10.861, 8.016, 9.73], [13.948, 8.051, 9.754], [7.727, 6.305, 10.259], [6.141, 3.545, 10.285], [9.321, 3.53, 10.294], [3.185, 3.59, 10.318], [4.692, 0.966, 10.343], [10.794, 6.235, 10.374], [4.737, 6.22, 10.41], [7.759, 0.986, 10.431], [1.572, 0.907, 10.469], [4.582, 4.453, 11.794], [6.452, 6.929, 11.868], [6.161, 1.777, 11.888], [9.261, 2.045, 11.891], [10.061, 5.84, 12.444], [3.113, 1.74, 12.426], [7.405, 4.479, 13.288], [2.717, 4.377, 13.829], [5.17, 0.15, 13.867], [0.788, 0.417, 13.988], [7.555, 1.785, 14.523], [12.458, 7.034, 14.584], [5.253, 3.311, 14.657], [7.612, 6.887, 14.783], [9.848, 3.19, 14.809], [3.014, 1.737, 15.376], [10.051, 5.848, 15.838], [5.331, 5.814, 16.118], [5.362, 0.581, 16.617], [7.653, 4.222, 16.731], [0.664, 0.554, 16.798], [2.943, 4.281, 16.799], [12.295, 7.139, 17.432], [9.956, 3.094, 18.048], [7.631, 7.046, 17.743], [5.326, 3.149, 17.949], [3.068, 1.681, 18.777], [5.169, 5.881, 18.891], [7.583, 1.55, 18.79], [10.086, 5.933, 18.776], [5.332, 0.444, 20.159], [7.646, 4.432, 19.472], [0.67, 0.501, 19.959], [2.931, 4.362, 19.846]]}, "structure_relaxed_in_r2scan": {"lattice_angstrom": [[9.318, 0.0, 0.0], [4.659, 8.069, 0.0], [1.472, 1.896, 36.229]], "species": ["Sc", "Sc", "Sc", "Sc", "Au", "Au", "Au", "Sc", "Sc", "Sc", "Sc", "Au", "Au", "Au", "Au", "Au", "Al", "Al", "Al", "Al", "Al", "Al", "Al", "Al", "Al", "N", "N", "N", "N", "N", "N", "N", "N", "N", "Al", "Al", "Al", "Al", "Al", "Al", "Al", "Al", "Al", "N", "N", "N", "N", "N", "N", "N", "N", "N", "Al", "Al", "Al", "Al", "Al", "Al", "Al", "Al", "Al", "N", "N", "N", "N", "N", "N", "N", "N", "N", "Al", "Al", "Al", "Al", "Al", "Al", "Al", "Al", "Al", "N", "N", "N", "N", "N", "N", "N", "N", "N", "Al", "Al", "Al", "Al", "Al", "Al", "Al", "Al", "Al", "N", "N", "N", "N", "N", "N", "N", "N", "N", "Al", "Al", "Al", "Al", "Al", "Al", "Al", "Al", "Al", "N", "N", "N", "N", "N", "N", "N", "N", "N", "Al", "Al", "Al", "Al", "Al", "Al", "Al", "Al", "Al", "N", "N", "N", "N", "N", "N", "N", "N", "N", "Al", "Al", "Al", "Al", "Al", "Al", "Al", "Al", "Al", "N", "N", "N", "N", "N", "N", "N", "N", "N", "Al", "Al", "Al", "Al", "Al", "Al", "Al", "Al", "Al", "N", "N", "N", "N", "N", "N", "N", "N", "N", "Sc", "Sc", "Sc", "Sc", "Sc", "Sc", "Au", "Au", "Au", "Au", "Au", "Sc", "Sc", "Sc", "Sc", "Au", "Au", "Au", "Sc", "Sc", "Sc", "Sc", "Au", "Au", "Au", "Au", "Sc", "Sc", "Sc", "Sc", "Au", "Au", "Au", "Au"], "cartesian_positions_angstrom": [[6.158, 5.124, -15.596], [10.869, 5.393, -15.332], [4.088, 1.281, -15.362], [8.273, 1.279, -15.364], [1.528, -0.084, -14.7], [3.816, 3.972, -14.314], [8.55, 3.977, -14.469], [1.504, 2.552, -13.433], [8.493, 6.687, -13.275], [6.203, 2.761, -13.2], [3.89, 6.705, -13.331], [10.849, 8.077, -13.201], [6.18, 5.427, -12.82], [3.748, 1.411, -12.488], [10.857, 5.158, -12.511], [8.625, 1.392, -12.475], [6.218, 5.383, -10.326], [10.864, 2.7, -10.36], [6.211, -0.009, -10.288], [3.117, 0.069, -10.29], [9.308, 0.067, -10.287], [4.604, 2.642, -10.264], [12.357, 5.366, -10.283], [9.386, 5.355, -10.292], [7.825, 2.639, -10.263], [4.637, 6.29, -9.752], [6.215, 3.554, -9.758], [7.794, 6.292, -9.75], [3.103, 3.591, -9.659], [1.553, 0.903, -9.658], [9.317, 3.588, -9.645], [7.734, 0.872, -9.609], [10.869, 6.306, -9.606], [4.69, 0.876, -9.61], [4.649, 6.282, -7.809], [6.213, 3.572, -7.807], [7.779, 6.283, -7.809], [1.553, 0.9, -7.767], [3.102, 3.586, -7.765], [9.322, 3.586, -7.758], [7.754, 0.886, -7.73], [10.87, 6.287, -7.729], [4.671, 0.886, -7.731], [6.214, 5.378, -7.229], [4.663, 2.693, -7.175], [7.76, 2.692, -7.172], [4.662, 8.062, -7.172], [3.114, 5.381, -7.171], [9.311, 5.381, -7.167], [7.763, 8.063, -7.171], [1.555, 2.689, -7.161], [10.871, 8.067, -7.121], [0.003, -0.005, -5.274], [10.872, 2.689, -5.268], [12.429, 5.38, -5.273], [7.762, 8.065, -5.274], [4.661, 2.694, -5.275], [6.213, 5.379, -5.302], [10.871, 8.068, -5.245], [7.762, 2.693, -5.273], [9.313, 5.38, -5.271], [7.77, 0.899, -4.675], [9.317, 3.586, -4.678], [10.871, 6.27, -4.674], [1.553, 0.895, -4.678], [3.108, 3.587, -4.679], [4.666, 6.272, -4.683], [4.654, 0.899, -4.676], [6.212, 3.592, -4.683], [7.759, 6.274, -4.682], [7.765, 0.897, -2.781], [9.318, 3.586, -2.781], [10.871, 6.276, -2.781], [1.553, 0.897, -2.781], [3.106, 3.586, -2.781], [4.659, 6.276, -2.781], [4.659, 0.897, -2.781], [6.212, 3.586, -2.781], [7.765, 6.276, -2.781], [0.0, 0.0, -2.193], [10.871, 2.69, -2.193], [12.424, 5.38, -2.193], [7.765, 8.069, -2.193], [4.659, 2.69, -2.193], [6.212, 5.38, -2.193], [10.871, 8.069, -2.193], [7.765, 2.69, -2.193], [9.318, 5.38, -2.193], [0.0, 0.0, -0.294], [10.871, 2.69, -0.294], [12.424, 5.38, -0.294], [7.765, 8.069, -0.294], [4.659, 2.69, -0.294], [6.212, 5.38, -0.294], [10.871, 8.069, -0.294], [7.765, 2.69, -0.294], [9.318, 5.38, -0.294], [7.765, 0.897, 0.294], [9.318, 3.586, 0.294], [10.871, 6.276, 0.294], [1.553, 0.897, 0.294], [3.106, 3.586, 0.294], [4.659, 6.276, 0.294], [4.659, 0.897, 0.294], [6.212, 3.586, 0.294], [7.765, 6.276, 0.294], [7.765, 0.897, 2.193], [9.318, 3.586, 2.193], [10.871, 6.276, 2.193], [1.553, 0.897, 2.193], [3.106, 3.586, 2.193], [4.659, 6.276, 2.193], [4.659, 0.897, 2.193], [6.212, 3.586, 2.193], [7.765, 6.276, 2.193], [0.0, 0.0, 2.781], [10.871, 2.69, 2.781], [12.424, 5.38, 2.781], [7.765, 8.069, 2.781], [4.659, 2.69, 2.781], [6.212, 5.38, 2.781], [10.871, 8.069, 2.781], [7.765, 2.69, 2.781], [9.318, 5.38, 2.781], [-0.002, 0.0, 4.679], [10.869, 2.689, 4.679], [12.42, 5.386, 4.678], [7.762, 8.07, 4.68], [4.655, 2.688, 4.677], [6.21, 5.385, 4.68], [10.874, 8.065, 4.677], [7.768, 2.684, 4.679], [9.317, 5.38, 4.682], [7.766, 0.889, 5.291], [9.32, 3.584, 5.274], [10.869, 6.278, 5.287], [1.547, 0.895, 5.289], [3.1, 3.594, 5.266], [4.653, 6.283, 5.286], [4.664, 0.888, 5.266], [6.213, 3.586, 5.244], [7.764, 6.281, 5.274], [6.208, 3.58, 7.126], [4.668, 0.886, 7.16], [3.1, 3.598, 7.161], [9.324, 3.581, 7.174], [7.766, 6.286, 7.174], [4.649, 6.287, 7.19], [10.861, 6.277, 7.191], [7.766, 0.883, 7.199], [1.55, 0.899, 7.196], [4.653, 2.686, 7.684], [6.207, 5.369, 7.711], [7.756, 2.69, 7.726], [9.306, 5.37, 7.757], [3.11, 0.017, 7.769], [1.566, 2.691, 7.778], [12.417, 5.389, 7.792], [10.874, 8.064, 7.811], [4.66, 8.07, 7.847], [4.644, 2.669, 9.552], [6.242, 5.319, 9.577], [7.733, 2.734, 9.604], [3.166, 0.035, 9.669], [9.268, 5.344, 9.662], [1.604, 2.731, 9.684], [12.358, 5.408, 9.7], [10.855, 8.02, 9.741], [13.961, 8.055, 9.78], [7.726, 6.303, 10.2], [6.146, 3.545, 10.207], [9.313, 3.534, 10.247], [3.181, 3.592, 10.27], [4.684, 0.96, 10.292], [10.796, 6.234, 10.328], [4.729, 6.215, 10.346], [7.755, 0.982, 10.376], [1.585, 0.92, 10.42], [4.561, 4.467, 11.805], [6.517, 6.866, 11.914], [6.161, 1.768, 11.937], [9.245, 2.076, 11.943], [10.065, 5.815, 12.436], [3.103, 1.751, 12.401], [7.43, 4.464, 13.252], [2.696, 4.372, 13.791], [5.173, 0.123, 13.83], [0.82, 0.398, 13.946], [7.564, 1.762, 14.523], [12.476, 7.02, 14.551], [5.252, 3.286, 14.628], [7.637, 6.88, 14.779], [9.87, 3.161, 14.827], [3.03, 1.711, 15.362], [10.05, 5.835, 15.859], [5.346, 5.814, 16.088], [5.399, 0.596, 16.589], [7.645, 4.216, 16.692], [0.67, 0.546, 16.77], [2.98, 4.279, 16.761], [12.317, 7.144, 17.401], [9.968, 3.132, 17.993], [7.684, 7.066, 17.722], [5.332, 3.166, 17.964], [3.055, 1.699, 18.736], [5.198, 5.896, 18.85], [7.61, 1.591, 18.761], [10.106, 5.934, 18.754], [5.33, 0.473, 20.083], [7.662, 4.444, 19.417], [0.67, 0.524, 19.952], [2.968, 4.369, 19.82]]}}], "notes_on_the_results": {"notes": ["the search could add or remove atoms at the chemical potentials given, as if from a reservoir, and the interface energy includes what that gained; had the two crystals been their only source, with pure elements left over, the same cells would give 1.75 J/m², or less if those elements reacted in turn"]}, "run_times": ["structure search with the learned potential PET-MAD, 2 runs (165 to 212 atoms): 769 to 1,049 s each on 16 vCPUs (AMD EPYC, Intel Xeon).", "r²SCAN relaxation in our DFT code, 2 runs (165 to 212 atoms): 287 to 360 s each on 16 vCPUs (AMD EPYC).", "r²SCAN single point in our DFT code (165 atoms): 698 s on 16 vCPUs (AMD EPYC).", "r²SCAN single point in our DFT code (212 atoms): 263 s on 16 vCPUs (AMD EPYC)."]}